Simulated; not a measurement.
{"material": "amorphous Si₀.₉B₀.₁O₁.₄₂N₀.₃₅ on GaN", "family": "amorphous insulators on GaN and silicon carbide", "design": {"channel": "GaN", "host": "Si", "guest": "B", "share": 0.1, "nitrogen": 0.2}, "what": "one periodic stack of amorphous Si₀.₉B₀.₁O₁.₄₂N₀.₃₅ and GaN(0001), with two interfaces", "formula": "Ga120B5H18N139O76Si44", "method": "Quenched from the melt with the learned potential PET-MAD, and partly relaxed in r²SCAN with the channel's inner planes held. The barriers use this stack's line-up, HSE06 edges for the channel, and dielectric-dependent PBE0 edges for the vibrating glass. The channel is two mirrored halves, whose backs are capped with hydrogen and face each other across a gap.", "check_against_measurements": {"summary": "Barriers for holes were compared with 18 photoemission values from three groups, mostly of simple oxides on GaN. A change of insulator within one group's values was 0.63 eV off, against 1.03 eV for predicting no change, but among the metal oxides alone it was hardly better than predicting no change. Barriers for electrons failed the same check (1.6 eV off, no better than no change), and oxynitrides, the interface's own dipole and the other properties are unchecked.", "properties": {"barrier for holes": {"bar": "missed, with an error in a change of 0.63 eV, where 0.5 was allowed and predicting no change gives 1.03", "least_change_taken_as_resolved": "0.65 eV"}}, "failed": {"barrier for electrons": "an error in a change of 1.63 eV, against a bar of 0.50 and 1.60 for predicting no change"}}, "known_limit": "Against 12 measured cases on GaN and SiC, ten of this method's conduction edges were within about 0.8 eV, as often high as low. MgO's was about 3 eV too low, and that of an oxide of Al and Ti 1.5 eV too high. So a change in the barrier for electrons between insulators was no better than predicting none.", "caveats": ["By our own rule, a cell is partly crystallised if its cations' strongest Bragg peak is over half a perfect crystal's. Glassy ones have 0.15 to 0.4 of it, and some lie between.", "The hybrid's gaps of these glasses can miss those of real films by about 2 eV either way. Silica's is 9.9 eV against a measured 8.9 (Afanas'ev and Stesmans, 2000), and MgO's barriers on GaN are 2.3 eV for holes and 0.1 for electrons, against a measured 1.2 and 2.8 (Supardan and colleagues, 2019)."], "against_photoemission": "This very pair wasn't compared. In the check's SiO₂ on GaN, the barrier for holes is within 0.1 eV of the median of 2 series of measurements (whose values span 1.2 eV). Nitrogen moves the valence edge, and this design may miss by another amount.", "quench_ps": 13.8, "partly_crystallised": false, "strongest_bragg_peak_of_the_cations": 0.157, "barriers_ev": {"electrons": null, "holes": null}, "r2scan_gap_at_one_k_point_ev": 0.094, "largest_force_left_ev_angstrom": 0.044, "structure_from_learned_potential": {"lattice_angstrom": [[9.567, 5.524, 0.0], [-9.567, 5.524, 0.0], [0.0, 0.0, 48.196]], "sites_fractional": [["Ga", 0.005, 0.5097, 0.5817], ["Ga", 0.1803, 0.8496, 0.5844], ["Ga", 0.0017, 0.008, 0.586], ["Ga", 0.1707, 0.3346, 0.5807], ["Ga", 0.3322, 0.6665, 0.5841], ["Ga", 0.3387, 0.1755, 0.5829], ["Ga", 0.5076, 0.5035, 0.579], ["Ga", 0.67, 0.8397, 0.5863], ["Ga", 0.5015, 0.0007, 0.5808], ["Ga", 0.6668, 0.3336, 0.5799], ["Ga", 0.8355, 0.6694, 0.5774], ["Ga", 0.8364, 0.1709, 0.5747], ["N", 0.1716, 0.6783, 0.5692], ["N", 0.3419, 0.0114, 0.5682], ["N", 0.1651, 0.1655, 0.5692], ["N", 0.3362, 0.5017, 0.5688], ["N", 0.5019, 0.8304, 0.57], ["N", 0.5044, 0.3353, 0.5665], ["N", 0.6742, 0.6797, 0.5689], ["N", 0.8337, 0.0012, 0.5692], ["N", 0.6685, 0.1661, 0.567], ["N", 0.8352, 0.5031, 0.5684], ["N", 0.0045, 0.8405, 0.5719], ["N", 0.004, 0.3398, 0.5687], ["Ga", 0.1687, 0.6697, 0.5288], ["Ga", 0.3344, 0.0018, 0.5282], ["Ga", 0.1666, 0.1658, 0.5287], ["Ga", 0.3336, 0.5009, 0.5282], ["Ga", 0.5004, 0.832, 0.5291], ["Ga", 0.4995, 0.3323, 0.5272], ["Ga", 0.6669, 0.6691, 0.5278], ["Ga", 0.833, 0.9974, 0.5282], ["Ga", 0.665, 0.1659, 0.5267], ["Ga", 0.8335, 0.4996, 0.5275], ["Ga", 0.0029, 0.8362, 0.5289], ["Ga", 0.0021, 0.3356, 0.5272], ["N", 0.0, 0.5, 0.515], ["N", 0.1667, 0.8333, 0.515], ["N", 0.0, 0.0, 0.515], ["N", 0.1667, 0.3333, 0.515], ["N", 0.3333, 0.6667, 0.515], ["N", 0.3333, 0.1667, 0.515], ["N", 0.5, 0.5, 0.515], ["N", 0.6667, 0.8333, 0.515], ["N", 0.5, 0.0, 0.515], ["N", 0.6667, 0.3333, 0.515], ["N", 0.8333, 0.6667, 0.515], ["N", 0.8333, 0.1667, 0.515], ["Ga", 0.0, 0.5, 0.4744], ["Ga", 0.1667, 0.8333, 0.4744], ["Ga", 0.0, 0.0, 0.4744], ["Ga", 0.1667, 0.3333, 0.4744], ["Ga", 0.3333, 0.6667, 0.4744], ["Ga", 0.3333, 0.1667, 0.4744], ["Ga", 0.5, 0.5, 0.4744], ["Ga", 0.6667, 0.8333, 0.4744], ["Ga", 0.5, 0.0, 0.4744], ["Ga", 0.6667, 0.3333, 0.4744], ["Ga", 0.8333, 0.6667, 0.4744], ["Ga", 0.8333, 0.1667, 0.4744], ["N", 0.1667, 0.6667, 0.4611], ["N", 0.3333, 1.0, 0.4611], ["N", 0.1667, 0.1667, 0.4611], ["N", 0.3333, 0.5, 0.4611], ["N", 0.5, 0.8333, 0.4611], ["N", 0.5, 0.3333, 0.4611], ["N", 0.6667, 0.6667, 0.4611], ["N", 0.8333, 1.0, 0.4611], ["N", 0.6667, 0.1667, 0.4611], ["N", 0.8333, 0.5, 0.4611], ["N", 0.0, 0.8333, 0.4611], ["N", 1.0, 0.3333, 0.4611], ["Ga", 0.1667, 0.6667, 0.4205], ["Ga", 0.3333, 1.0, 0.4205], ["Ga", 0.1667, 0.1667, 0.4205], ["Ga", 0.3333, 0.5, 0.4205], ["Ga", 0.5, 0.8333, 0.4205], ["Ga", 0.5, 0.3333, 0.4205], ["Ga", 0.6667, 0.6667, 0.4205], ["Ga", 0.8333, 1.0, 0.4205], ["Ga", 0.6667, 0.1667, 0.4205], ["Ga", 0.8333, 0.5, 0.4205], ["Ga", 0.0, 0.8333, 0.4205], ["Ga", 1.0, 0.3333, 0.4205], ["N", 0.0, 0.5, 0.4072], ["N", 0.1667, 0.8333, 0.4072], ["N", 0.0, 0.0, 0.4072], ["N", 0.1667, 0.3333, 0.4072], ["N", 0.3333, 0.6667, 0.4072], ["N", 0.3333, 0.1667, 0.4072], ["N", 0.5, 0.5, 0.4072], ["N", 0.6667, 0.8333, 0.4072], ["N", 0.5, 0.0, 0.4072], ["N", 0.6667, 0.3333, 0.4072], ["N", 0.8333, 0.6667, 0.4072], ["N", 0.8333, 0.1667, 0.4072], ["Ga", 0.0, 0.5, 0.3666], ["Ga", 0.1667, 0.8333, 0.3666], ["Ga", 0.0, 0.0, 0.3666], ["Ga", 0.1667, 0.3333, 0.3666], ["Ga", 0.3333, 0.6667, 0.3666], ["Ga", 0.3333, 0.1667, 0.3666], ["Ga", 0.5, 0.5, 0.3666], ["Ga", 0.6667, 0.8333, 0.3666], ["Ga", 0.5, 0.0, 0.3666], ["Ga", 0.6667, 0.3333, 0.3666], ["Ga", 0.8333, 0.6667, 0.3666], ["Ga", 0.8333, 0.1667, 0.3666], ["N", 0.1667, 0.6667, 0.3533], ["N", 0.3333, 1.0, 0.3533], ["N", 0.1667, 0.1667, 0.3533], ["N", 0.3333, 0.5, 0.3533], ["N", 0.5, 0.8333, 0.3533], ["N", 0.5, 0.3333, 0.3533], ["N", 0.6667, 0.6667, 0.3533], ["N", 0.8333, 1.0, 0.3533], ["N", 0.6667, 0.1667, 0.3533], ["N", 0.8333, 0.5, 0.3533], ["N", 0.0, 0.8333, 0.3533], ["N", 1.0, 0.3333, 0.3533], ["H", 0.3333, 1.0, 0.3322], ["H", 0.1667, 0.1667, 0.3322], ["H", 0.3333, 0.5, 0.3322], ["H", 0.5, 0.8333, 0.3322], ["H", 0.6667, 0.6667, 0.3322], ["H", 0.6667, 0.1667, 0.3322], ["H", 0.8333, 0.5, 0.3322], ["H", 0.0, 0.8333, 0.3322], ["H", 1.0, 0.3333, 0.3322], ["Ga", 0.9882, 0.4931, 0.9986], ["Ga", 0.1758, 0.8294, 0.9977], ["Ga", 0.9965, 0.9981, 0.9995], ["Ga", 0.1601, 0.3252, 0.0052], ["Ga", 0.3286, 0.6635, 0.0046], ["Ga", 0.3328, 0.1647, 0.002], ["Ga", 0.5004, 0.5015, 0.0041], ["Ga", 0.6703, 0.8336, 1.0], ["Ga", 0.5158, 0.0057, 0.0009], ["Ga", 0.6566, 0.3316, 0.999], ["Ga", 0.8236, 0.6621, 0.9965], ["Ga", 0.8128, 0.1546, 0.9999], ["N", 0.1575, 0.6588, 0.0134], ["N", 0.3394, 0.9996, 0.0117], ["N", 0.1654, 0.16, 0.0148], ["N", 0.3272, 0.4958, 0.0156], ["N", 0.4998, 0.831, 0.0131], ["N", 0.4939, 0.3315, 0.0144], ["N", 0.6663, 0.6677, 0.0147], ["N", 0.8342, 0.0017, 0.0139], ["N", 0.6648, 0.1769, 0.0164], ["N", 0.8244, 0.4983, 0.0119], ["N", 0.0021, 0.8294, 0.0093], ["N", 0.9891, 0.3246, 0.0114], ["Ga", 0.164, 0.6655, 0.0541], ["Ga", 0.3343, 0.9995, 0.0535], ["Ga", 0.1665, 0.1648, 0.055], ["Ga", 0.3333, 0.4997, 0.0556], ["Ga", 0.5015, 0.8339, 0.0542], ["Ga", 0.5002, 0.3327, 0.0546], ["Ga", 0.6682, 0.6679, 0.0544], ["Ga", 0.834, 0.0007, 0.054], ["Ga", 0.6669, 0.1688, 0.0553], ["Ga", 0.8312, 0.4999, 0.0529], ["Ga", 0.9998, 0.8319, 0.0522], ["Ga", 0.9968, 0.3323, 0.0536], ["N", 0.0, 0.5, 0.0672], ["N", 0.1667, 0.8333, 0.0672], ["N", 0.0, 0.0, 0.0672], ["N", 0.1667, 0.3333, 0.0672], ["N", 0.3333, 0.6667, 0.0672], ["N", 0.3333, 0.1667, 0.0672], ["N", 0.5, 0.5, 0.0672], ["N", 0.6667, 0.8333, 0.0672], ["N", 0.5, 0.0, 0.0672], ["N", 0.6667, 0.3333, 0.0672], ["N", 0.8333, 0.6667, 0.0672], ["N", 0.8333, 0.1667, 0.0672], ["Ga", 0.0, 0.5, 0.1078], ["Ga", 0.1667, 0.8333, 0.1078], ["Ga", 0.0, 0.0, 0.1078], ["Ga", 0.1667, 0.3333, 0.1078], ["Ga", 0.3333, 0.6667, 0.1078], ["Ga", 0.3333, 0.1667, 0.1078], ["Ga", 0.5, 0.5, 0.1078], ["Ga", 0.6667, 0.8333, 0.1078], ["Ga", 0.5, 0.0, 0.1078], ["Ga", 0.6667, 0.3333, 0.1078], ["Ga", 0.8333, 0.6667, 0.1078], ["Ga", 0.8333, 0.1667, 0.1078], ["N", 0.1667, 0.6667, 0.1211], ["N", 0.3333, 1.0, 0.1211], ["N", 0.1667, 0.1667, 0.1211], ["N", 0.3333, 0.5, 0.1211], ["N", 0.5, 0.8333, 0.1211], ["N", 0.5, 0.3333, 0.1211], ["N", 0.6667, 0.6667, 0.1211], ["N", 0.8333, 1.0, 0.1211], ["N", 0.6667, 0.1667, 0.1211], ["N", 0.8333, 0.5, 0.1211], ["N", 0.0, 0.8333, 0.1211], ["N", 1.0, 0.3333, 0.1211], ["Ga", 0.1667, 0.6667, 0.1617], ["Ga", 0.3333, 1.0, 0.1617], ["Ga", 0.1667, 0.1667, 0.1617], ["Ga", 0.3333, 0.5, 0.1617], ["Ga", 0.5, 0.8333, 0.1617], ["Ga", 0.5, 0.3333, 0.1617], ["Ga", 0.6667, 0.6667, 0.1617], ["Ga", 0.8333, 1.0, 0.1617], ["Ga", 0.6667, 0.1667, 0.1617], ["Ga", 0.8333, 0.5, 0.1617], ["Ga", 0.0, 0.8333, 0.1617], ["Ga", 1.0, 0.3333, 0.1617], ["N", 0.0, 0.5, 0.1749], ["N", 0.1667, 0.8333, 0.1749], ["N", 0.0, 0.0, 0.1749], ["N", 0.1667, 0.3333, 0.1749], ["N", 0.3333, 0.6667, 0.1749], ["N", 0.3333, 0.1667, 0.1749], ["N", 0.5, 0.5, 0.1749], ["N", 0.6667, 0.8333, 0.1749], ["N", 0.5, 0.0, 0.1749], ["N", 0.6667, 0.3333, 0.1749], ["N", 0.8333, 0.6667, 0.1749], ["N", 0.8333, 0.1667, 0.1749], ["Ga", 0.0, 0.5, 0.2156], ["Ga", 0.1667, 0.8333, 0.2156], ["Ga", 0.0, 0.0, 0.2156], ["Ga", 0.1667, 0.3333, 0.2156], ["Ga", 0.3333, 0.6667, 0.2156], ["Ga", 0.3333, 0.1667, 0.2156], ["Ga", 0.5, 0.5, 0.2156], ["Ga", 0.6667, 0.8333, 0.2156], ["Ga", 0.5, 0.0, 0.2156], ["Ga", 0.6667, 0.3333, 0.2156], ["Ga", 0.8333, 0.6667, 0.2156], ["Ga", 0.8333, 0.1667, 0.2156], ["N", 0.1667, 0.6667, 0.2288], ["N", 0.3333, 1.0, 0.2288], ["N", 0.1667, 0.1667, 0.2288], ["N", 0.3333, 0.5, 0.2288], ["N", 0.5, 0.8333, 0.2288], ["N", 0.5, 0.3333, 0.2288], ["N", 0.6667, 0.6667, 0.2288], ["N", 0.8333, 1.0, 0.2288], ["N", 0.6667, 0.1667, 0.2288], ["N", 0.8333, 0.5, 0.2288], ["N", 0.0, 0.8333, 0.2288], ["N", 1.0, 0.3333, 0.2288], ["H", 0.3333, 1.0, 0.25], ["H", 0.1667, 0.1667, 0.25], ["H", 0.3333, 0.5, 0.25], ["H", 0.5, 0.8333, 0.25], ["H", 0.6667, 0.6667, 0.25], ["H", 0.6667, 0.1667, 0.25], ["H", 0.8333, 0.5, 0.25], ["H", 0.0, 0.8333, 0.25], ["H", 1.0, 0.3333, 0.25], ["B", 0.6043, 0.0775, 0.9497], ["O", 0.5831, 0.2721, 0.7578], ["O", 0.8661, 0.7833, 0.6516], ["O", 0.806, 0.4487, 0.7919], ["O", 0.3647, 0.9385, 0.6717], ["O", 0.4415, 0.6525, 0.8846], ["O", 0.9025, 0.6998, 0.8182], ["O", 0.1055, 0.9686, 0.7571], ["Si", 0.8043, 0.0688, 0.7706], ["O", 0.4325, 0.2513, 0.9109], ["O", 0.7275, 0.8235, 0.8715], ["Si", 0.3003, 0.5684, 0.8663], ["O", 0.9538, 0.8013, 0.869], ["Si", 0.4888, 0.951, 0.9037], ["N", 0.3961, 0.339, 0.8103], ["N", 0.1707, 0.212, 0.9147], ["O", 0.0369, 0.0505, 0.9626], ["B", 0.6885, 0.9785, 0.82], ["Si", 0.9762, 0.0991, 0.8221], ["B", 0.3025, 0.6354, 0.784], ["Si", 0.8339, 0.6418, 0.6677], ["O", 0.5843, 0.2881, 0.9625], ["O", 0.3829, 0.7638, 0.7087], ["N", 0.2829, 0.4729, 0.7262], ["Si", 0.045, 0.1928, 0.6405], ["Si", 0.8089, 0.2074, 0.6721], ["N", 0.8166, 0.0538, 0.8381], ["O", 0.862, 0.4355, 0.7295], ["O", 0.4751, 0.478, 0.7547], ["O", 0.6408, 0.9899, 0.8905], ["O", 0.344, 0.2444, 0.6175], ["Si", 0.6138, 0.9647, 0.6382], ["Si", 0.4505, 0.3819, 0.6347], ["Si", 0.2714, 0.6233, 0.7265], ["Si", 0.2573, 0.4829, 0.64], ["Si", 0.694, 0.2876, 0.7814], ["O", 0.1499, 0.4971, 0.6613], ["O", 0.5952, 0.2291, 0.8089], ["N", 0.2901, 0.6283, 0.6217], ["Si", 0.1941, 0.7069, 0.8295], ["O", 0.5786, 0.8988, 0.8381], ["O", 0.0055, 0.5209, 0.6188], ["N", 0.8935, 0.0031, 0.6785], ["Si", 0.5738, 0.42, 0.6905], ["Si", 0.1372, 0.6055, 0.6388], ["N", 0.8114, 0.9958, 0.7412], ["B", 0.4139, 0.4698, 0.7291], ["Si", 0.1721, 0.1728, 0.949], ["Si", 0.8743, 0.2976, 0.7356], ["O", 0.5794, 0.6839, 0.9243], ["O", 0.3136, 0.1558, 0.9579], ["O", 0.2386, 0.9331, 0.6187], ["N", 0.9774, 0.0368, 0.6237], ["B", 0.4842, 0.7056, 0.9107], ["O", 0.6646, 0.0547, 0.6655], ["Si", 0.7269, 0.7416, 0.9429], ["Si", 0.2288, 0.9066, 0.6519], ["O", 0.2951, 0.6805, 0.7583], ["Si", 0.3707, 0.9059, 0.705], ["N", 0.1751, 0.8492, 0.8389], ["N", 0.7802, 0.2134, 0.7651], ["O", 0.9184, 0.225, 0.6473], ["N", 0.2231, 0.2595, 0.7629], ["N", 0.5144, 0.0761, 0.9296], ["O", 0.0305, 0.338, 0.7458], ["O", 0.3104, 0.5163, 0.788], ["Si", 0.2903, 0.3405, 0.8365], ["Si", 0.3568, 0.4017, 0.7798], ["O", 0.2082, 0.3258, 0.966], ["N", 0.4292, 0.7973, 0.9222], ["O", 0.3891, 0.9469, 0.8793], ["O", 0.7265, 0.5869, 0.8845], ["N", 0.545, 0.3512, 0.658], ["Si", 0.2882, 0.1992, 0.8925], ["N", 0.3325, 0.0874, 0.7863], ["Si", 0.2819, 0.7245, 0.9427], ["O", 0.3062, 0.4794, 0.9235], ["O", 0.9481, 0.4766, 0.9618], ["O", 0.6743, 0.2916, 0.6157], ["Si", 0.8499, 0.9195, 0.6467], ["O", 0.1508, 0.3342, 0.6206], ["Si", 0.2499, 0.1161, 0.7613], ["O", 0.3004, 0.7154, 0.8057], ["O", 0.7682, 0.6407, 0.96], ["O", 0.9443, 0.1155, 0.7903], ["Si", 0.6961, 0.9453, 0.8628], ["Si", 0.076, 0.0502, 0.6843], ["Si", 0.8121, 0.7586, 0.8862], ["O", 0.1186, 0.5848, 0.7158], ["O", 0.2274, 0.8742, 0.72], ["O", 0.478, 0.5012, 0.9663], ["O", 0.8431, 0.8104, 0.918], ["O", 0.984, 0.7059, 0.7394], ["O", 0.3278, 0.3038, 0.8671], ["O", 0.3343, 0.5034, 0.8399], ["Si", 0.2953, 0.9861, 0.8592], ["Si", 0.8853, 0.544, 0.8183], ["O", 0.0257, 0.9221, 0.7073], ["Si", 0.3375, 0.4861, 0.9556], ["O", 0.1433, 0.6234, 0.9255], ["O", 0.4972, 0.0437, 0.7202], ["O", 0.8111, 0.4689, 0.8482], ["O", 0.8016, 0.542, 0.6408], ["Si", 0.9885, 0.4788, 0.9295], ["N", 0.6672, 0.0622, 0.9708], ["O", 0.1433, 0.2029, 0.6661], ["O", 0.161, 0.9914, 0.6654], ["O", 0.7247, 0.8511, 0.9642], ["O", 0.0113, 0.9729, 0.8268], ["O", 0.3934, 0.1246, 0.8418], ["O", 0.3418, 0.154, 0.7317], ["O", 0.557, 0.508, 0.6146], ["O", 0.2434, 0.6715, 0.8586], ["O", 0.2208, 0.0392, 0.8823], ["O", 0.7742, 0.3291, 0.667], ["Si", 0.0105, 0.8345, 0.8368], ["O", 0.1383, 0.736, 0.6529], ["O", 0.3082, 0.6151, 0.9653], ["O", 0.1682, 0.429, 0.8803], ["O", 0.0444, 0.5754, 0.8202], ["O", 0.3742, 0.4545, 0.6516], ["O", 0.1209, 0.2387, 0.8321], ["O", 0.5127, 0.9837, 0.6186], ["O", 0.4553, 0.4393, 0.7053], ["Si", 0.6984, 0.3745, 0.644], ["Si", 0.8832, 0.0672, 0.7118], ["Si", 0.9757, 0.5886, 0.718], ["N", 0.6928, 0.8779, 0.6282], ["O", 0.6753, 0.9718, 0.7924], ["Si", 0.4305, 0.1935, 0.8105], ["Si", 0.5027, 0.1886, 0.73], ["Si", 0.1516, 0.3069, 0.7364], ["O", 0.5934, 0.3065, 0.7074], ["Si", 0.4689, 0.2019, 0.9396], ["O", 0.945, 0.631, 0.6878], ["O", 0.6997, 0.5815, 0.6882], ["O", 0.0723, 0.1659, 0.715], ["N", 0.8789, 0.4678, 0.9053], ["Si", 0.0866, 0.8689, 0.7314], ["N", 0.851, 0.2042, 0.7053], ["Si", 0.1555, 0.3604, 0.9099], ["O", 0.2642, 0.8276, 0.9638], ["O", 0.0243, 0.3485, 0.9267], ["Si", 0.8135, 0.5068, 0.8802]]}, "structure_after_r2scan": {"lattice_angstrom": [[9.567, 5.524, 0.0], [-9.567, 5.524, 0.0], [0.0, 0.0, 48.196]], "sites_fractional": [["Ga", 0.0057, 0.5097, 0.5818], ["Ga", 0.1794, 0.8476, 0.5849], ["Ga", 0.0011, 0.0062, 0.5859], ["Ga", 0.1703, 0.3328, 0.5812], ["Ga", 0.3313, 0.6652, 0.5844], ["Ga", 0.3381, 0.1745, 0.5831], ["Ga", 0.5061, 0.502, 0.5796], ["Ga", 0.6693, 0.8378, 0.5864], ["Ga", 0.5009, 0.9994, 0.5811], ["Ga", 0.6659, 0.3316, 0.5799], ["Ga", 0.8349, 0.6666, 0.5788], ["Ga", 0.8353, 0.1694, 0.5761], ["N", 0.1722, 0.6781, 0.5689], ["N", 0.3412, 0.0103, 0.5684], ["N", 0.1645, 0.1645, 0.569], ["N", 0.3349, 0.5002, 0.5689], ["N", 0.5016, 0.8292, 0.57], ["N", 0.504, 0.335, 0.5666], ["N", 0.674, 0.6774, 0.5691], ["N", 0.833, 0.0001, 0.5692], ["N", 0.6678, 0.1644, 0.567], ["N", 0.8346, 0.5014, 0.5684], ["N", 0.0036, 0.8381, 0.5719], ["N", 0.0033, 0.3388, 0.569], ["Ga", 0.1689, 0.6698, 0.5289], ["Ga", 0.3344, 0.0018, 0.5285], ["Ga", 0.1664, 0.1658, 0.5288], ["Ga", 0.3333, 0.5007, 0.5285], ["Ga", 0.5003, 0.8317, 0.5294], ["Ga", 0.4994, 0.3324, 0.5275], ["Ga", 0.6673, 0.6691, 0.5283], ["Ga", 0.8328, 0.9977, 0.5285], ["Ga", 0.6653, 0.1656, 0.5271], ["Ga", 0.8334, 0.4998, 0.5277], ["Ga", 0.0024, 0.8355, 0.5293], ["Ga", 0.0017, 0.3353, 0.5278], ["N", 0.0, 0.5, 0.515], ["N", 0.1667, 0.8333, 0.515], ["N", 0.0, 0.0, 0.515], ["N", 0.1667, 0.3333, 0.515], ["N", 0.3333, 0.6667, 0.515], ["N", 0.3333, 0.1667, 0.515], ["N", 0.5, 0.5, 0.515], ["N", 0.6667, 0.8333, 0.515], ["N", 0.5, 0.0, 0.515], ["N", 0.6667, 0.3333, 0.515], ["N", 0.8333, 0.6667, 0.515], ["N", 0.8333, 0.1667, 0.515], ["Ga", 0.0, 0.5, 0.4744], ["Ga", 0.1667, 0.8333, 0.4744], ["Ga", 0.0, 0.0, 0.4744], ["Ga", 0.1667, 0.3333, 0.4744], ["Ga", 0.3333, 0.6667, 0.4744], ["Ga", 0.3333, 0.1667, 0.4744], ["Ga", 0.5, 0.5, 0.4744], ["Ga", 0.6667, 0.8333, 0.4744], ["Ga", 0.5, 0.0, 0.4744], ["Ga", 0.6667, 0.3333, 0.4744], ["Ga", 0.8333, 0.6667, 0.4744], ["Ga", 0.8333, 0.1667, 0.4744], ["N", 0.1667, 0.6667, 0.4611], ["N", 0.3333, 1.0, 0.4611], ["N", 0.1667, 0.1667, 0.4611], ["N", 0.3333, 0.5, 0.4611], ["N", 0.5, 0.8333, 0.4611], ["N", 0.5, 0.3333, 0.4611], ["N", 0.6667, 0.6667, 0.4611], ["N", 0.8333, 1.0, 0.4611], ["N", 0.6667, 0.1667, 0.4611], ["N", 0.8333, 0.5, 0.4611], ["N", 0.0, 0.8333, 0.4611], ["N", 1.0, 0.3333, 0.4611], ["Ga", 0.1667, 0.6667, 0.4205], ["Ga", 0.3333, 1.0, 0.4205], ["Ga", 0.1667, 0.1667, 0.4205], ["Ga", 0.3333, 0.5, 0.4205], ["Ga", 0.5, 0.8333, 0.4205], ["Ga", 0.5, 0.3333, 0.4205], ["Ga", 0.6667, 0.6667, 0.4205], ["Ga", 0.8333, 1.0, 0.4205], ["Ga", 0.6667, 0.1667, 0.4205], ["Ga", 0.8333, 0.5, 0.4205], ["Ga", 0.0, 0.8333, 0.4205], ["Ga", 1.0, 0.3333, 0.4205], ["N", 0.0, 0.5, 0.4072], ["N", 0.1667, 0.8333, 0.4072], ["N", 0.0, 0.0, 0.4072], ["N", 0.1667, 0.3333, 0.4072], ["N", 0.3333, 0.6667, 0.4072], ["N", 0.3333, 0.1667, 0.4072], ["N", 0.5, 0.5, 0.4072], ["N", 0.6667, 0.8333, 0.4072], ["N", 0.5, 0.0, 0.4072], ["N", 0.6667, 0.3333, 0.4072], ["N", 0.8333, 0.6667, 0.4072], ["N", 0.8333, 0.1667, 0.4072], ["Ga", 0.0, 0.5, 0.3666], ["Ga", 0.1667, 0.8333, 0.3666], ["Ga", 0.0, 0.0, 0.3666], ["Ga", 0.1667, 0.3333, 0.3666], ["Ga", 0.3333, 0.6667, 0.3666], ["Ga", 0.3333, 0.1667, 0.3666], ["Ga", 0.5, 0.5, 0.3666], ["Ga", 0.6667, 0.8333, 0.3666], ["Ga", 0.5, 0.0, 0.3666], ["Ga", 0.6667, 0.3333, 0.3666], ["Ga", 0.8333, 0.6667, 0.3666], ["Ga", 0.8333, 0.1667, 0.3666], ["N", 0.1667, 0.6667, 0.3533], ["N", 0.3333, 1.0, 0.3533], ["N", 0.1667, 0.1667, 0.3533], ["N", 0.3333, 0.5, 0.3533], ["N", 0.5, 0.8333, 0.3533], ["N", 0.5, 0.3333, 0.3533], ["N", 0.6667, 0.6667, 0.3533], ["N", 0.8333, 1.0, 0.3533], ["N", 0.6667, 0.1667, 0.3533], ["N", 0.8333, 0.5, 0.3533], ["N", 0.0, 0.8333, 0.3533], ["N", 1.0, 0.3333, 0.3533], ["H", 0.3333, 1.0, 0.3322], ["H", 0.1667, 0.1667, 0.3322], ["H", 0.3333, 0.5, 0.3322], ["H", 0.5, 0.8333, 0.3322], ["H", 0.6667, 0.6667, 0.3322], ["H", 0.6667, 0.1667, 0.3322], ["H", 0.8333, 0.5, 0.3322], ["H", 0.0, 0.8333, 0.3322], ["H", 1.0, 0.3333, 0.3322], ["Ga", 0.9885, 0.4915, 0.9983], ["Ga", 0.1764, 0.8283, 0.9972], ["Ga", 0.9967, 0.9969, 0.9991], ["Ga", 0.1611, 0.3241, 0.0048], ["Ga", 0.3286, 0.662, 0.0041], ["Ga", 0.3337, 0.1639, 0.0013], ["Ga", 0.501, 0.5006, 0.0038], ["Ga", 0.6713, 0.8329, 0.9995], ["Ga", 0.5155, 0.0039, 0.0006], ["Ga", 0.6574, 0.3305, 0.9985], ["Ga", 0.8238, 0.6609, 0.9963], ["Ga", 0.8134, 0.1537, 0.9994], ["N", 0.1581, 0.6576, 0.0132], ["N", 0.3396, 0.9987, 0.0116], ["N", 0.1664, 0.1593, 0.0146], ["N", 0.3276, 0.4949, 0.0155], ["N", 0.5001, 0.8293, 0.0129], ["N", 0.4947, 0.3305, 0.0142], ["N", 0.6668, 0.6669, 0.0146], ["N", 0.8348, 0.001, 0.0138], ["N", 0.6654, 0.1759, 0.0161], ["N", 0.825, 0.4972, 0.0118], ["N", 0.0027, 0.8285, 0.0093], ["N", 0.9906, 0.3236, 0.0115], ["Ga", 0.164, 0.6653, 0.0538], ["Ga", 0.3343, 0.9995, 0.0533], ["Ga", 0.1666, 0.1646, 0.0547], ["Ga", 0.3332, 0.4996, 0.0554], ["Ga", 0.5015, 0.8336, 0.054], ["Ga", 0.5002, 0.3325, 0.0544], ["Ga", 0.6682, 0.6678, 0.0542], ["Ga", 0.8341, 0.0007, 0.0538], ["Ga", 0.6671, 0.1689, 0.055], ["Ga", 0.831, 0.4997, 0.0526], ["Ga", 0.9998, 0.8317, 0.052], ["Ga", 0.9968, 0.332, 0.0534], ["N", 0.0, 0.5, 0.0672], ["N", 0.1667, 0.8333, 0.0672], ["N", 0.0, 0.0, 0.0672], ["N", 0.1667, 0.3333, 0.0672], ["N", 0.3333, 0.6667, 0.0672], ["N", 0.3333, 0.1667, 0.0672], ["N", 0.5, 0.5, 0.0672], ["N", 0.6667, 0.8333, 0.0672], ["N", 0.5, 0.0, 0.0672], ["N", 0.6667, 0.3333, 0.0672], ["N", 0.8333, 0.6667, 0.0672], ["N", 0.8333, 0.1667, 0.0672], ["Ga", 0.0, 0.5, 0.1078], ["Ga", 0.1667, 0.8333, 0.1078], ["Ga", 0.0, 0.0, 0.1078], ["Ga", 0.1667, 0.3333, 0.1078], ["Ga", 0.3333, 0.6667, 0.1078], ["Ga", 0.3333, 0.1667, 0.1078], ["Ga", 0.5, 0.5, 0.1078], ["Ga", 0.6667, 0.8333, 0.1078], ["Ga", 0.5, 0.0, 0.1078], ["Ga", 0.6667, 0.3333, 0.1078], ["Ga", 0.8333, 0.6667, 0.1078], ["Ga", 0.8333, 0.1667, 0.1078], ["N", 0.1667, 0.6667, 0.1211], ["N", 0.3333, 1.0, 0.1211], ["N", 0.1667, 0.1667, 0.1211], ["N", 0.3333, 0.5, 0.1211], ["N", 0.5, 0.8333, 0.1211], ["N", 0.5, 0.3333, 0.1211], ["N", 0.6667, 0.6667, 0.1211], ["N", 0.8333, 1.0, 0.1211], ["N", 0.6667, 0.1667, 0.1211], ["N", 0.8333, 0.5, 0.1211], ["N", 0.0, 0.8333, 0.1211], ["N", 1.0, 0.3333, 0.1211], ["Ga", 0.1667, 0.6667, 0.1617], ["Ga", 0.3333, 1.0, 0.1617], ["Ga", 0.1667, 0.1667, 0.1617], ["Ga", 0.3333, 0.5, 0.1617], ["Ga", 0.5, 0.8333, 0.1617], ["Ga", 0.5, 0.3333, 0.1617], ["Ga", 0.6667, 0.6667, 0.1617], ["Ga", 0.8333, 1.0, 0.1617], ["Ga", 0.6667, 0.1667, 0.1617], ["Ga", 0.8333, 0.5, 0.1617], ["Ga", 0.0, 0.8333, 0.1617], ["Ga", 1.0, 0.3333, 0.1617], ["N", 0.0, 0.5, 0.1749], ["N", 0.1667, 0.8333, 0.1749], ["N", 0.0, 0.0, 0.1749], ["N", 0.1667, 0.3333, 0.1749], ["N", 0.3333, 0.6667, 0.1749], ["N", 0.3333, 0.1667, 0.1749], ["N", 0.5, 0.5, 0.1749], ["N", 0.6667, 0.8333, 0.1749], ["N", 0.5, 0.0, 0.1749], ["N", 0.6667, 0.3333, 0.1749], ["N", 0.8333, 0.6667, 0.1749], ["N", 0.8333, 0.1667, 0.1749], ["Ga", 0.0, 0.5, 0.2156], ["Ga", 0.1667, 0.8333, 0.2156], ["Ga", 0.0, 0.0, 0.2156], ["Ga", 0.1667, 0.3333, 0.2156], ["Ga", 0.3333, 0.6667, 0.2156], ["Ga", 0.3333, 0.1667, 0.2156], ["Ga", 0.5, 0.5, 0.2156], ["Ga", 0.6667, 0.8333, 0.2156], ["Ga", 0.5, 0.0, 0.2156], ["Ga", 0.6667, 0.3333, 0.2156], ["Ga", 0.8333, 0.6667, 0.2156], ["Ga", 0.8333, 0.1667, 0.2156], ["N", 0.1667, 0.6667, 0.2288], ["N", 0.3333, 1.0, 0.2288], ["N", 0.1667, 0.1667, 0.2288], ["N", 0.3333, 0.5, 0.2288], ["N", 0.5, 0.8333, 0.2288], ["N", 0.5, 0.3333, 0.2288], ["N", 0.6667, 0.6667, 0.2288], ["N", 0.8333, 1.0, 0.2288], ["N", 0.6667, 0.1667, 0.2288], ["N", 0.8333, 0.5, 0.2288], ["N", 0.0, 0.8333, 0.2288], ["N", 1.0, 0.3333, 0.2288], ["H", 0.3333, 1.0, 0.25], ["H", 0.1667, 0.1667, 0.25], ["H", 0.3333, 0.5, 0.25], ["H", 0.5, 0.8333, 0.25], ["H", 0.6667, 0.6667, 0.25], ["H", 0.6667, 0.1667, 0.25], ["H", 0.8333, 0.5, 0.25], ["H", 0.0, 0.8333, 0.25], ["H", 1.0, 0.3333, 0.25], ["B", 0.6035, 0.0703, 0.9492], ["O", 0.5846, 0.2729, 0.7573], ["O", 0.8659, 0.7767, 0.6505], ["O", 0.8083, 0.4429, 0.7921], ["O", 0.3696, 0.9424, 0.6721], ["O", 0.4435, 0.647, 0.8846], ["O", 0.903, 0.6928, 0.8184], ["O", 0.1028, 0.9634, 0.7558], ["Si", 0.8025, 0.0625, 0.7704], ["O", 0.4343, 0.2472, 0.9107], ["O", 0.7267, 0.8167, 0.8722], ["Si", 0.3031, 0.5657, 0.8657], ["O", 0.9559, 0.799, 0.8689], ["Si", 0.4896, 0.9469, 0.9029], ["N", 0.3938, 0.334, 0.8096], ["N", 0.1739, 0.2096, 0.9143], ["O", 0.0402, 0.0485, 0.9625], ["B", 0.6886, 0.9707, 0.82], ["Si", 0.9764, 0.0938, 0.8218], ["B", 0.2978, 0.6283, 0.7835], ["Si", 0.8292, 0.6336, 0.6669], ["O", 0.585, 0.2853, 0.9622], ["O", 0.3793, 0.7582, 0.7079], ["N", 0.2791, 0.4672, 0.7254], ["Si", 0.0386, 0.1877, 0.6406], ["Si", 0.8036, 0.201, 0.6719], ["N", 0.8172, 0.0462, 0.8382], ["O", 0.8589, 0.4283, 0.7288], ["O", 0.4715, 0.4753, 0.7544], ["O", 0.6423, 0.9848, 0.8905], ["O", 0.3392, 0.2472, 0.6168], ["Si", 0.6107, 0.9566, 0.6382], ["Si", 0.444, 0.3809, 0.6353], ["Si", 0.2682, 0.6178, 0.726], ["Si", 0.2497, 0.4789, 0.6404], ["Si", 0.6931, 0.2832, 0.781], ["O", 0.1401, 0.4934, 0.6608], ["O", 0.5932, 0.2251, 0.8083], ["N", 0.2868, 0.6255, 0.6219], ["Si", 0.1944, 0.7019, 0.8295], ["O", 0.5786, 0.8906, 0.8383], ["O", 0.0076, 0.541, 0.6182], ["N", 0.8914, 0.9977, 0.6781], ["Si", 0.5695, 0.4135, 0.6907], ["Si", 0.1372, 0.6099, 0.6392], ["N", 0.8099, 0.9894, 0.7412], ["B", 0.4105, 0.4657, 0.7289], ["Si", 0.1741, 0.1707, 0.9484], ["Si", 0.8706, 0.2904, 0.7353], ["O", 0.5803, 0.6841, 0.925], ["O", 0.3155, 0.1537, 0.9579], ["O", 0.2383, 0.9293, 0.6191], ["N", 0.9748, 0.0326, 0.6235], ["B", 0.4846, 0.7023, 0.9104], ["O", 0.662, 0.0461, 0.6655], ["Si", 0.7291, 0.7397, 0.9426], ["Si", 0.2328, 0.9097, 0.6528], ["O", 0.2933, 0.6753, 0.7577], ["Si", 0.3705, 0.9025, 0.7054], ["N", 0.1753, 0.8446, 0.8387], ["N", 0.7766, 0.2064, 0.7648], ["O", 0.9106, 0.2191, 0.6462], ["N", 0.2212, 0.2535, 0.7621], ["N", 0.5152, 0.0714, 0.9293], ["O", 0.0265, 0.3291, 0.7451], ["O", 0.3018, 0.5073, 0.7877], ["Si", 0.2905, 0.336, 0.8359], ["Si", 0.3529, 0.3967, 0.7793], ["O", 0.2103, 0.3233, 0.9659], ["N", 0.4264, 0.7924, 0.9216], ["O", 0.3928, 0.9471, 0.8785], ["O", 0.7305, 0.5832, 0.8853], ["N", 0.5361, 0.3441, 0.6579], ["Si", 0.2907, 0.1961, 0.8918], ["N", 0.3307, 0.0804, 0.7854], ["Si", 0.2801, 0.7206, 0.9421], ["O", 0.3091, 0.4765, 0.9232], ["O", 0.9438, 0.4646, 0.9619], ["O", 0.6637, 0.284, 0.6154], ["Si", 0.8485, 0.9132, 0.6466], ["O", 0.1444, 0.3311, 0.6205], ["Si", 0.2479, 0.1099, 0.7606], ["O", 0.2962, 0.7092, 0.8051], ["O", 0.7674, 0.6367, 0.9601], ["O", 0.943, 0.1118, 0.7902], ["Si", 0.6974, 0.939, 0.8627], ["Si", 0.0755, 0.0492, 0.6846], ["Si", 0.8153, 0.7549, 0.8861], ["O", 0.1154, 0.5789, 0.7152], ["O", 0.2248, 0.8685, 0.7194], ["O", 0.479, 0.5007, 0.9664], ["O", 0.8464, 0.8067, 0.918], ["O", 0.9788, 0.6994, 0.738], ["O", 0.3303, 0.3028, 0.8669], ["O", 0.3343, 0.499, 0.8395], ["Si", 0.296, 0.9831, 0.8584], ["Si", 0.8854, 0.5369, 0.8187], ["O", 0.023, 0.9135, 0.7057], ["Si", 0.3386, 0.484, 0.9552], ["O", 0.1391, 0.6179, 0.926], ["O", 0.4965, 0.0381, 0.7211], ["O", 0.8083, 0.4614, 0.8484], ["O", 0.7911, 0.5328, 0.6399], ["Si", 0.9863, 0.4706, 0.9295], ["N", 0.6662, 0.0571, 0.9708], ["O", 0.1383, 0.2018, 0.6658], ["O", 0.1682, 0.9992, 0.6653], ["O", 0.7337, 0.8518, 0.9644], ["O", 0.0113, 0.9669, 0.826], ["O", 0.3913, 0.1214, 0.8409], ["O", 0.3405, 0.1494, 0.731], ["O", 0.5496, 0.5092, 0.6154], ["O", 0.2499, 0.6718, 0.8584], ["O", 0.2225, 0.0359, 0.8819], ["O", 0.7655, 0.3199, 0.6662], ["Si", 0.0111, 0.8296, 0.8364], ["O", 0.1435, 0.7395, 0.6548], ["O", 0.3074, 0.6116, 0.9651], ["O", 0.1698, 0.4283, 0.8803], ["O", 0.0437, 0.5674, 0.8219], ["O", 0.3656, 0.4504, 0.6524], ["O", 0.1207, 0.2325, 0.8324], ["O", 0.5128, 0.9797, 0.6185], ["O", 0.4523, 0.4333, 0.7054], ["Si", 0.6881, 0.3655, 0.6439], ["Si", 0.8787, 0.0603, 0.7117], ["Si", 0.9717, 0.5809, 0.7172], ["N", 0.6911, 0.8718, 0.6278], ["O", 0.6751, 0.9649, 0.7925], ["Si", 0.4281, 0.1887, 0.8093], ["Si", 0.5012, 0.1841, 0.7302], ["Si", 0.1493, 0.3008, 0.7358], ["O", 0.5904, 0.2989, 0.7068], ["Si", 0.4708, 0.1979, 0.9392], ["O", 0.9389, 0.6177, 0.6864], ["O", 0.6952, 0.5751, 0.6873], ["O", 0.0689, 0.1572, 0.7143], ["N", 0.874, 0.4538, 0.9054], ["Si", 0.0831, 0.8626, 0.7304], ["N", 0.8478, 0.1977, 0.7048], ["Si", 0.1582, 0.3579, 0.9095], ["O", 0.2642, 0.8242, 0.9636], ["O", 0.0283, 0.3446, 0.9269], ["Si", 0.8121, 0.4982, 0.8805]]}, "definitions": "The barrier for holes is the channel's valence edge less the insulator's, and that for electrons is the insulator's conduction edge less the channel's. By our own rule, the glass's valence edge passes over one filled level for every 20 anions, which in oxides usually puts it 0.2 to 0.7 eV under the highest, and with nitrogen can put it further. Its conduction edge passes over up to as many empty levels that are spread over fewer than ten atoms.", "notes_on_the_results": {"why_null": "Most of this design's stacks have no gap, so charge can cross their interfaces and pin the line-up. The mean barriers are left null, as are those of each stack with no gap."}, "run_times": ["r²SCAN and HSE06 on the channel's crystal (4 atoms): 11 s on 16 vCPUs (Intel Xeon).", "melt, quench and vibrations of the glass with PET-MAD, 6 runs (119 atoms): 2,211 to 2,917 s each on 4 vCPUs (AMD EPYC).", "r²SCAN relaxation of the glass in the DFT code, 6 runs (119 atoms): 170 to 788 s each on 16 vCPUs (Intel Xeon).", "levels of the glass in the DFT code, once with HSE06 and twice with dielectric-dependent PBE0, 6 runs (119 atoms): 222 to 330 s each on 16 vCPUs (AMD EPYC, Intel Xeon).", "melt and quench of the insulator on the channel with PET-MAD, 10 runs (312 atoms): 1,081 to 2,598 s each on 16 vCPUs (AMD EPYC, Intel Xeon).", "r²SCAN relaxation of the stack in the DFT code, 10 runs (402 atoms): 479 to 1,534 s each on 16 vCPUs (AMD EPYC, Intel Xeon)."]}